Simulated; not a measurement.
{"step": "Al(CH3)2Cl* + RuF5* → Al(CH3)2ClF* + RuF4*", "face": "RuAl(100)", "about": "Part of a network of reactions for the thermal atomic layer deposition of RuAl on itself. The slab was cut from the crystal at rev-vdW-DF2's lattice (a = 2.993 Å), and is 8.8 Å thick, with its lowest 57% of atoms held and Al outermost. In rev-vdW-DF2 it had the lowest surface energy of 8 endings of 5 low-index faces that aren't polar, each in its smallest cell, at chemical potentials midway between those of the film's equilibria with its two neighbouring solids. In rev-vdW-DF2's tests of this slab with Cl, CO and an adatom, a finer k-mesh than the energies' moved an energy of adsorption by up to 0.02 eV (0.9%), a wider cell (where the site was the same) by 0.02 eV (0.9%), and more held layers by 0.02 eV (1.2%), where the percentages are of those energies' mean size.", "method": "Plane-wave PAW DFT in our DFT code. rev-vdW-DF2 made the structures and vibrations, from starts that learned potentials proposed, and r²SCAN+rVV10, optB88-vdW and RPBE are single points on those structures. optB88-vdW is close kin to rev-vdW-DF2, so their agreement shows little, and RPBE has no dispersion, so it binds large fragments too weakly. A star marks what is adsorbed. Each fragment is alone in its cell on a clean face, where a film that grows is crowded and rough. Energies are electronic, with no zero-point energy unless they say so. The slab is Al72Ru54, with its lowest 72 atoms held, in a cell of 1.61 nm² by 25 Å, with a dipole correction. Its k-mesh is 2×2 shifted for structures and 3×3 for energies, which are extrapolated from a Gaussian smearing of 0.2 eV. Each energy had a search for lower electronic states. rev-vdW-DF2's also tested for a magnet, and the other methods have spin only where it found one. Wavenumbers are with the slab held still, so by the reduced mass the stretch of a bond to one of its atoms is too low, by up to about half where that atom is much the lighter. Reactants and products are each at their lowest found, and apart, from runs that aren't among those timed here. For a metal complex that any cycle doses, a whole silane, H2, O2, O3 and N2O, that is only among the forms in which it lands from the gas. Atoms count as bonded within 1.22 times the sum of their covalent radii plus 0.1 Å, and hollows of different stacking aren't told apart.", "search": "The learned potential PET-MAD began 36 scans and 80 guesses with the bonds half made, and refined the lowest, which it also tried at 24 other places. Another learned potential climbed from 32 copies of the lowest tops. DFT tried 2 of the lowest paths, and a lower one may exist. Moves between sites and conformers are taken to be faster than the step. One calculator jumped between all these structures, which is the likely cause of any warning on its trajectory's energy.", "known_errors": ["Against 15 barriers of small molecules on Ru, Rh, Ir and NiAl, derived from measurements (three are those of functionals that match molecular beams, one of them RPBE), the mean absolute error was 0.41 eV (46% of the mean size) in rev-vdW-DF2, 0.50 (55%) in r²SCAN+rVV10, 0.35 (39%) in optB88-vdW and 0.16 (18%) in RPBE. On average rev-vdW-DF2 put the 7 from the gas 0.56 eV (77%) too low, the 5 splittings on the surface 0.29 eV (31%) too low and the 3 recombinations 0.28 eV (22%) too high. In rev-vdW-DF2, 29 differences between them of over 0.2 eV (0.87 on average) were 58% off, and 86% had the right sign. So rev-vdW-DF2 missed our pass mark (0.2 eV and 25%, with differences under 50% off and 85% right in sign). RPBE met it. Trends between faces are barely tested. No measured case had a halogen, a precursor or a large ligand, or was on Mo or a silicide.", "In all 26 whole reactions that were checked against tabulated enthalpies (of metal halides, carbonyls and RuO₄), all four methods put the way from the gaseous precursor to the film too far uphill, by a mean 1.6 to 1.9 eV a molecule (47% to 57% of the mean size). Their spread doesn't show this error, and how it's shared among the steps is unknown.", "A random 162 steps were searched again on PET-MAD alone, about three times as hard and from another seed. In rev-vdW-DF2 its top was over 0.1 eV lower (about 14% of a typical barrier) in 24, and that much higher in 11. Only 10 of the lower ones were converged saddles that lead to the products, and those were at most 0.5 eV lower.", "As a test of the program alone, VASP made r²SCAN+rVV10 single points on the same structures for 1099 steps of smaller fragments without spin. Its barriers differed from our DFT code's by a mean 0.004 eV (0.6% of their mean size), and by at most 0.03."], "outcome": "The top is a saddle that was converged on DFT's forces, with a negative curvature along its mode. DFT relaxations from its two sides gave the structures before and after it. Those could stop at 0.05 eV/Å, so either may be a shelf and no true minimum.", "top_above_the_reactants_eV": {"rev-vdW-DF2": 0.5, "r²SCAN+rVV10": 0.53, "optB88-vdW": 0.46, "RPBE": 0.55, "range": "0.09 eV, 18% of their mean size (0.07 eV without RPBE)"}, "reaction_energy_eV": {"rev-vdW-DF2": -2.05, "r²SCAN+rVV10": -2.06, "optB88-vdW": -2.19, "RPBE": -2.2, "range": "0.15 eV, 7% of their mean size (0.14 eV without RPBE)", "signs": "agree"}, "rates": {"about": "By transition-state theory, at kT/h over the highest in free energy of the top and the two sides, with no tunnelling, diffusion or count of equivalent paths. Where two fragments meet, a constant is per site, and is to be multiplied by both coverages. The adsorbate's atoms vibrate harmonically on a rigid slab, with imaginary modes and those under 50 cm⁻¹ raised to that, which understates the entropy of what is loosely bound.", "°C": [200, 300, 400], "forward": {"rev-vdW-DF2_zero_point_change_to_the_top_eV": -0.04, "rev-vdW-DF2_prefactor_over_the_top_at_300_°C_per_s": "2.0e+13", "log10_rate_constant_per_s": {"rev-vdW-DF2": [8.4, 9.3, 9.9], "r²SCAN+rVV10": [8.0, 9.0, 9.6], "optB88-vdW": [8.7, 9.5, 10.1], "RPBE": [7.8, 8.8, 9.5], "range": [0.9, 0.7, 0.6], "range_without_RPBE": [0.7, 0.5, 0.5]}}, "backward": {"rev-vdW-DF2_zero_point_change_to_the_top_eV": -0.03, "rev-vdW-DF2_prefactor_over_the_top_at_300_°C_per_s": "7.3e+11", "log10_rate_constant_per_s": {"rev-vdW-DF2": [-15.0, -10.3, -6.9], "r²SCAN+rVV10": [-15.5, -10.7, -7.3], "optB88-vdW": [-16.1, -11.2, -7.8], "RPBE": [-17.2, -12.1, -8.5], "range": [2.2, 1.8, 1.6], "range_without_RPBE": [1.1, 0.9, 0.9]}}}, "in_rev-vdW-DF2": {"apart": {"Al(CH3)2Cl*": "Al to 4 Al and 1 Ru; C to 1 Al; Cl to 1 Al", "RuF5*": "Ru to 4 Al and 1 Ru; F to 1 Al (×4)", "Al(CH3)2ClF*": "Cl to 1 Al; F to 1 Al", "RuF4*": "Ru to 4 Al and 1 Ru; F to 1 Al (×4)"}, "along_the_path": {"before": {"eV_against_the_top_on_the_structures_mesh": -0.57, "parting_Ru11–F15_Å": 2.12, "forming_Al1–F15_Å": 4.61, "bonded": "Al to 4 Al and 1 Ru; C to 1 Al; Cl to 1 Al; Ru to 4 Al and 1 Ru; F to 1 Al (×4)"}, "top": {"eV_against_the_top_on_the_structures_mesh": 0.0, "parting_Ru11–F15_Å": 2.79, "forming_Al1–F15_Å": 3.81, "bonded": "Al to 4 Al and 1 Ru; C to 1 Al; Cl to 1 Al; Ru to 4 Al and 1 Ru; F to 1 Al (×4)"}, "after": {"eV_against_the_top_on_the_structures_mesh": -2.5, "parting_Ru11–F15_Å": 4.88, "forming_Al1–F15_Å": 1.89, "bonded": "Al to 4 Al and 1 Ru; C to 1 Al (×2); Cl to 1 Al; Ru to 4 Al and 1 Ru; F to 1 Al (×5)"}}, "at_the_top": {"bonds_to_the_slab_Å": {"Al1–Al(s)": [2.6, 2.8, 2.9, 3.0], "Al1–Ru(s)": [2.63], "C2–Al(s)": [2.24], "Cl10–Al(s)": [2.35], "Ru11–Al(s)": [2.58, 2.71, 2.72, 2.88], "Ru11–Ru(s)": [3.11], "F12–Al(s)": [1.76], "F13–Al(s)": [1.78], "F14–Al(s)": [1.79], "F15–Al(s)": [1.79]}, "own_bonds_Å": {"Al1–C2": 2.09, "Al1–C6": 1.97, "Al1–Cl10": 2.36, "Ru11–F12": 2.17, "Ru11–F13": 2.14, "Ru11–F14": 2.12, "Ru11–F16": 1.92}, "bader_charge_e": -3.7, "bader_charges_e": {"Al1": 2.12, "C2": -0.93, "C6": -0.72, "Cl10": -0.89, "Ru11": 0.55, "F12": -0.83, "F13": -0.82, "F14": -0.82, "F15": -0.9, "F16": -0.6}, "work_function_eV": {"clean": 3.39, "with_it": 4.87}, "d_band_centre_of_the_bonded_atoms_when_clean_eV": -1.23, "moment_of_the_cell_μB": 0.52, "largest_move_of_a_slab_atom_Å": 0.41, "wavenumbers_cm-1": "186i 59 60 65 89 96 101 114 121 142 145 153 157 160 173 187 191 197 206 230 259 293 311 334 354 430 452 459 464 475 526 558 612 635 649 665 1188 1222 1375 1383 1390 1394 2909 2921 2963 2980 2991 3014", "structure_Å": "Al1 0.00 0.00 1.79; C2 -0.14 1.97 2.45; H3 0.57 1.74 3.26; H4 -1.16 2.01 2.86; H5 0.11 3.03 2.22; C6 -1.09 -1.04 3.06; H7 -0.80 -0.78 4.09; H8 -0.97 -2.13 2.95; H9 -2.17 -0.82 2.97; Cl10 2.22 -0.38 2.49; Ru11 -4.22 3.87 1.88; F12 -4.33 6.04 1.88; F13 -6.36 3.88 1.96; F14 -2.12 4.09 1.93; F15 -3.64 1.15 1.71; F16 -4.17 3.55 3.78; Ru(s) -0.01 -0.18 -0.84; Al(s) -0.02 2.06 0.21; Al(s) -2.30 -0.15 0.03; Al(s) -0.01 -2.43 0.02; Al(s) 2.26 -0.22 0.15; Ru(s) -4.24 4.03 -1.22; Al(s) -4.19 1.92 0.19; Al(s) -4.25 6.14 0.12; Al(s) -2.15 4.05 0.14; Al(s) -6.34 4.00 0.18"}}, "notes": ["Whatever has over nine atoms other than H is in a wider cell than the rest. Each energy is taken against its own cell's clean slab."], "run_times": ["a search for a fragment's poses with the learned potential PET-MAD (136 atoms): 870 s on 16 vCPUs (AMD EPYC).", "a search for a step's saddles with the learned potential PET-MAD (142 atoms): 5,080 s on 16 vCPUs (AMD EPYC).", "rev-vdW-DF2 search for a saddle and its ends in our DFT code, with the learned potential PET-MAD choosing the steps, 2 runs (142 atoms): 1,281 to 2,385 s each on 16 vCPUs (AMD EPYC, Intel Xeon).", "rev-vdW-DF2 relaxation of a slab in our DFT code (126 atoms): 84 s on 16 vCPUs (AMD EPYC).", "rev-vdW-DF2 single point on a slab in our DFT code, with a search for lower electronic states, 3 runs (126 to 142 atoms): 44 to 756 s each on 16 vCPUs (AMD EPYC, Intel Xeon).", "r²SCAN+rVV10 single point on a slab in our DFT code, with a search for lower electronic states (126 atoms): 270 s on 16 vCPUs (AMD EPYC).", "optB88-vdW single point on a slab in our DFT code, with a search for lower electronic states (126 atoms): 91 s on 16 vCPUs (AMD EPYC).", "RPBE single point on a slab in our DFT code, with a search for lower electronic states (126 atoms): 62 s on 16 vCPUs (AMD EPYC).", "searches for saddles and their ends with a learned potential, and not DFT (142 atoms): 23 s on one shared H100.", "r²SCAN+rVV10 single point on a slab in our DFT code, with a search for lower electronic states (142 atoms): 751 s on 32 vCPUs (AMD EPYC).", "optB88-vdW single point on a slab in our DFT code, with a search for lower electronic states (142 atoms): 448 s on 32 vCPUs (AMD EPYC).", "RPBE single point on a slab in our DFT code, with a search for lower electronic states (142 atoms): 288 s on 32 vCPUs (Intel Xeon).", "rev-vdW-DF2 force constants of an adsorbate by finite differences in our DFT code, 3 runs (142 atoms): 591 to 1,421 s each on 16 vCPUs (AMD EPYC, Intel Xeon)."]}